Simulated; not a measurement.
{"formula": "Ag2Ni2SbO6", "space_group": "C2/m", "property": "plasma frequency and Fermi velocity", "method": {"name": "r²SCAN+U (U = 2.4 eV on Ni)", "program": "The DFT code and BoltzTraP2 26.3.1", "known_error": "In our tests on 28 metals, its plasma frequencies missed the measured ones by 13% in the median and were mostly too high, most of all in the magnets Fe and FeSn, at 1.7 and 2.6 times the measured."}, "notes": ["BoltzTraP2 interpolated the bands from 524 irreducible k-points. The sums over the Fermi surface are at 300 K, without spin–orbit coupling. The plasma frequency is Drude's, unscreened. All electrons are taken to have one mean free path λ, which isn't calculated. Correlations that make electrons heavier are left out.", "These figures depend on the U, and this method can leave a real Mott insulator metallic.", "These are the figures of the magnetic order that is given, and can change much with that order.", "The remaining notes are on the crystal's structure and ground state.", "r²SCAN+U can choose the wrong magnetic order, or give one to a crystal that really has none."], "caution": "The crystal's structure or ground state is in some doubt; see the notes after the results.", "values": {"plasma_frequency_eV": 0.69, "rms_fermi_velocity_1e5_m_per_s": 0.95, "resistivity_times_mean_free_path_1e-16_ohm_m2": 114, "lowest_plasma_frequency_eV": 0.51, "highest_plasma_frequency_eV": 0.82, "resistivity_times_mean_free_path_along_best_axis_1e-16_ohm_m2": 94.3, "resistivity_times_mean_free_path_along_worst_axis_1e-16_ohm_m2": 164}, "structure": {"cell": {"a": 5.249, "b": 9.02, "c": 6.476, "beta": 106.15}, "sites": [["Ag", "4g", 0, 0.1641, 0], ["Ni", "4h", 0, 0.3365, 0.5], ["Sb", "2c", 0, 0, 0.5], ["O", "4i", 0.379, 0, 0.6597], ["O", "8j", 0.0992, 0.1668, 0.3316]], "relaxed_in": "r²SCAN+U (U = 2.4 eV on Ni)", "starting_structure": "a calculated one from the Alexandria database"}, "ground_state": {"method": "r²SCAN+U", "program": "dft", "energy_above_hull_meV_per_atom": 57, "magnetic_order": "antiferromagnetic"}, "notes_on_the_results": {"notes": ["The plasma frequency is 0.82 eV along b, 0.69 at 3° from the normal to the ab plane and 0.51 at 3° from a, with a root mean square of 0.69. On their own k-mesh, these sums have 0.27 states per eV and atom at the Fermi level.", "The resistivity times λ is 94.3 × 10⁻¹⁶ Ω m² along b, 104 at 4° from the normal to the ab plane and 164 at 4° from a, with a harmonic mean of 114.", "The remaining notes are on the crystal's structure and ground state.", "The crystal comes out as a metal with its U, which suits insulators: a U favours moments, and an order of charges or orbitals that would open a gap can be missed."]}, "run_times": {"this_property": ["r²SCAN+U single point with band energies, 6 runs (22 atoms, 350 k-points, spin-polarised): from 51 s (bands at 86 k-points) to 2.1 min (bands at 320 k-points) on 16 vCPUs (AMD EPYC), summing to 7.9 min.", "BoltzTraP2, band interpolation and Boltzmann transport, 3 runs (22 atoms, 8 bands): from 3 s (86 irreducible k-points) to 4 s (524 irreducible k-points) on 4 vCPUs (AMD EPYC), summing to 10 s.", "Together these used 2.1 vCPU-hours."]}}